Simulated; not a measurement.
{"formula": "MgNbRuIn", "space_group": "F-43m", "property": "orbital make-up of the electronic states", "method": {"name": "r²SCAN, with Löwdin's projections of the states", "program": "our DFT code", "known_error": "In our tests on 61 crystals, our DFT code and VASP agreed within 0.05 eV on a centre and 1 point on a share nine times in ten, but another choice of orbitals often changes a share by 10 to 60% of itself, and typically moves a centre by 0.1 eV, or by 0.3 for an early metal's d and 0.7 for a metal's p."}, "notes": ["Our DFT code projects the states on free atoms' orbitals, made orthogonal by Löwdin's method, and our own script averages over energy, so counts and shares are approximate.", "A shell's centre is the mean energy of the middle 80% of its filled states, over all its element's atoms, and its marks are the means around their 10% and 90% points. Its count includes its share of the bonds, so a formally empty shell has one too.", "Energies are from the valence-band top, and states are counted down to −12 eV, or −17 for Nb 4d, In 5s and In 5p. A shell may have gaps between its marks, so its centre is a mean and needn't be a level. Weight in a distant band can pull a mark far out, and the centre too.", "The shares of the highest filled and the lowest empty state are means over any states that are degenerate with them. Those within 0.3 eV can differ, since a flatter band nearby can outweigh that state.", "The rest of the states lies in shells that aren't named, such as most elements' outer s, or in no orbital, as between the atoms. Most metals' empty p shells aren't projected on, so their neighbours' counts and shares take in part of that weight.", "These states are calculated without spin–orbit coupling, which would split In 5p.", "The remaining notes are on the crystal's structure and ground state.", "In an intermetallic compound, boride, carbide or silicide of a transition metal, the gap in r²SCAN can be too wide as well as too narrow."], "structure": {"cell": {"a": 6.46}, "sites": [["Mg", "4a", 0, 0, 0], ["Nb", "4c", 0.25, 0.25, 0.25], ["Ru", "4b", 0.5, 0.5, 0.5], ["In", "4d", 0.75, 0.75, 0.75]], "relaxed_in": "r²SCAN", "starting_structure": "a calculated one from the Open Quantum Materials Database"}, "values": {"filled_shells": {"Nb 4d": {"electrons_per_atom": 4.5, "centre_eV": -1.99, "lower_mark_eV": -4.5, "upper_mark_eV": -0.6}, "Ru 4d": {"electrons_per_atom": 7.4, "centre_eV": -2.14, "lower_mark_eV": -3.8, "upper_mark_eV": -0.8}, "In 5s": {"electrons_per_atom": 1.1, "centre_eV": -6.73, "lower_mark_eV": -8.0, "upper_mark_eV": -3.3}, "In 5p": {"electrons_per_atom": 2.7, "centre_eV": -2.93, "lower_mark_eV": -5.1, "upper_mark_eV": -0.7}}, "shares_within_0.3_eV_of_the_valence_band_top_percent": {"Ru 4d": 45, "Nb 4d": 34, "In 5p": 14, "the rest": 7}, "shares_within_0.3_eV_of_the_conduction_band_bottom_percent": {"Nb 4d": 70, "Ru 4d": 14, "In 5p": 8, "In 5s": 1, "the rest": 7}, "shares_of_the_highest_filled_state_percent": {"Ru 4d": 48, "Nb 4d": 35, "In 5p": 10, "the rest": 7}, "shares_of_the_lowest_empty_state_percent": {"Nb 4d": 98, "the rest": 2}}, "ground_state": {"method": "r²SCAN", "program": "our DFT code", "energy_above_hull_meV_per_atom": 70, "magnetic_order": "none"}, "run_times": {"this_property": ["Our DFT code, r²SCAN single point with density of states (4 atoms, 8×8×8 k-mesh, 15×15×15 k-mesh for the density of states): 13 s on 4 vCPUs (AMD EPYC)."]}}